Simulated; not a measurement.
{"formula": "HfNb2Se6", "space_group": "C2/m", "property": "magnetic ground state among collinear orders", "method": {"name": "r²SCAN+rVV10", "program": "dft", "known_error": "On metals with no moment on V to Ni or in an f shell in our tests, it told rightly whether a magnet has a net moment or is an antiferromagnet in 4 of 7, gave moments to 7 of 18 that have no magnetic order, and made weak magnets' moments several times too large. Its competing phases and elements may have used any of our builds. Put on one zero, their energies agreed within 0.13 meV per atom in nine of ten, but about one magnetic run in fifty ended in another state."}, "notes": ["The moments are spins alone, and a site's is that within a sphere whose radius is about 0.4 of its atom's shortest bond.", "The values with spin–orbit coupling rest on a further run, with no atom moved and the spins started along c. All the others leave it out."], "caution": "Some of these results are doubtful; see the notes after them.", "values": {"magnetic_order": "antiferromagnetic", "kind_of_order_is_decided_in_this_method": true, "net_moment_μB_per_formula_unit": 0.0, "site_moments_μB": {"Nb": [0.25, -0.25]}, "with_spin_orbit": {"sizes_of_spin_moments_μB": {"Nb": 0.25}}, "without_it_on_the_same_k_points": {"sizes_of_spin_moments_μB": {"Nb": 0.25}}, "list_of_orders": [{"order": "parallel spins (0.4 μB on Nb)", "energy_meV_per_magnetic_atom": 0}, {"order": "no moments", "energy_meV_per_magnetic_atom": 3.3}, {"order": "spins opposed in none of the Nb–Nb pairs at 3.36 Å, all at 6.25 Å and all at 6.50 Å (0.4 μB on Nb)", "energy_meV_per_magnetic_atom": 3.3}, {"order": "the ground state's order (spins opposed in half of the Nb–Nb pairs at 3.36 Å, none at 6.25 Å and none at 6.50 Å)", "energy_meV_per_magnetic_atom": 3.5}]}, "structure": {"cell": {"a": 13.89, "b": 3.582, "c": 8.83, "beta": 108.61}, "sites": [["Hf", "2a", 0, 0, 0], ["Nb", "4i", 0.3251, 0, 0.6515], ["Se", "4i", 0.0306, 0, 0.3136], ["Se", "4i", 0.3123, 0, 0.3551], ["Se", "4i", 0.3557, 0, 0.967]], "relaxed_in": "r²SCAN+rVV10", "starting_structure": "a calculated one from the Alexandria database"}, "ground_state": {"method": "r²SCAN+rVV10", "program": "dft", "energy_above_hull_meV_per_atom": 52}, "notes_on_the_results": {"notes": ["By their coarse meshes of k-points, the list's energies can be several meV off.", "Spins are opposed in half of the Nb–Nb pairs at 3.34 Å and in all at 3.58 Å. The spins form (110) layers 1.2 to 2.2 Å apart, two up and two down. DFT often gives a metal weak moments that the real one lacks, so this one's may not be real.", "This is the lowest state found from 14 collinear starts. The list's distances and energies, per Nb, are from rougher runs with fewer k-points, on the structure relaxed from parallel spins. With the two compared states relaxed and with the full k-points, this state lies 8.8 meV per Nb below parallel spins. The list leaves out further states, from +3.5 up.", "In its magnetic order, a distortion strains the crystal by up to 0.5% and shifts atoms by up to 0.06 Å, which is averaged out in the structure that is given. Before that averaging, Nb has 6 Se at 2.57 to 2.68 Å."]}}